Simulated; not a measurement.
{"formula": "CsNa2LiCl4", "space_group": "Cmcm", "property": "band gap", "method": {"name": "HSE06, without phonons or spin–orbit coupling, but for the values that name the coupling", "program": "dft"}, "values": {"band_gap_eV": 6.53, "gap_type": "direct", "valence_top_at": "Γ", "conduction_bottom_at": "Γ", "least_direct_gap_eV": 6.53, "band_gap_with_spin_orbit_eV": 6.5}, "structure": {"cell": {"a": 4.096, "b": 14.263, "c": 13.817}, "sites": [["Cs", "4c", 0, 0.1069, 0.25], ["Na", "8f", 0, 0.3701, 0.0471], ["Li", "4c", 0, 0.8346, 0.25], ["Cl", "4a", 0, 0, 0], ["Cl", "4c", 0, 0.4164, 0.25], ["Cl", "8f", 0, 0.254, 0.6115]], "relaxed_in": "r²SCAN+rVV10", "starting_structure": "a calculated one from the Alexandria database"}, "ground_state": {"method": "r²SCAN+rVV10", "program": "dft", "energy_above_hull_meV_per_atom": 20, "band_gap_eV": 5.82, "magnetic_order": "none"}, "notes_on_the_results": {"notes": ["The gap with spin–orbit coupling is HSE06's, less the 0.03 eV that the coupling takes from the gap in r²SCAN on this structure."], "on_the_method": {"known_error": "In our tests on 19 halides to which it gave over 6 eV, HSE06 was 2 eV narrower than the measured gap on average."}}, "run_times": {"this_property": ["HSE06 single point with band energies (16 atoms, 12 k-points, bands at 4 k-points): 15 s on 16 vCPUs (Intel Xeon).", "r²SCAN single point, 2 runs (16 atoms): 8 s (24 k-points) and 12 s (96 k-points) on 4 vCPUs (AMD EPYC).", "r²SCAN single point with band energies (16 atoms, 24 k-points, bands at 60 k-points): 9 s on 16 vCPUs (Intel Xeon).", "r²SCAN single point with band energies (16 atoms, 24 k-points, bands at 5 k-points): 6 s on 4 vCPUs (AMD EPYC).", "r²SCAN+SOC single point with band energies (16 atoms, 24 k-points, with a search for the band edges over many further k-points): 19 s on 16 vCPUs (Intel Xeon).", "Together these used 13 vCPU-minutes.", "Of these, the runs added for a study of the band edges with spin–orbit coupling (methods run: r²SCAN, r²SCAN+SOC) used 9.2 vCPU-minutes.", "A calculation may also rest on runs that weren't added for it."]}}